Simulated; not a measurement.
{"formula": "Rb8I3Cl4", "space_group": "C2/m", "property": "band gap", "method": {"name": "HSE06, without phonons or spin–orbit coupling, but for the values that name the coupling", "program": "dft", "known_error": "We have no test on such magnets, and in our tests on 44 magnetic insulators of 3d metals HSE06 missed the measured gap by 0.7 eV on average."}, "notes": ["Whether the gap is direct is judged in the zone of the magnetic cell, which is twice as large as the crystal's primitive cell and folds its bands.", "That is with the moments along c, and is only an estimate, since a magnet's band edges may be other states in the two methods.", "The remaining notes are on the crystal's structure and ground state.", "r²SCAN+rVV10 can choose the wrong magnetic order, or give one to a crystal that really has none."], "structure": {"cell": {"a": 13.877, "b": 13.888, "c": 9.812, "beta": 134.82}, "sites": [["Rb", "4g", 0, 0.2604, 0], ["Rb", "4h", 0, 0.2564, 0.5], ["Rb", "4i", 0.2638, 0, 0.5184], ["Rb", "4i", 0.2703, 0, 0.0187], ["I", "2a", 0, 0, 0], ["I", "4e", 0.25, 0.25, 0], ["Cl", "2b", 0, 0.5, 0], ["Cl", "2d", 0, 0.5, 0.5], ["Cl", "4f", 0.25, 0.25, 0.5]], "relaxed_in": "r²SCAN+rVV10", "starting_structure": "a calculated one from the Alexandria database"}, "values": {"band_gap_eV": 0.52, "gap_type": "indirect", "least_direct_gap_eV": 0.75, "band_gap_with_spin_orbit_eV": 0.52}, "ground_state": {"method": "r²SCAN+rVV10", "program": "dft", "energy_above_hull_meV_per_atom": 61, "band_gap_eV": 0.43, "band_gap_with_spin_orbit_eV": 0.43, "magnetic_order": "antiferromagnetic"}, "notes_on_the_results": {"notes": ["Spin–orbit coupling doesn't change the gap in r²SCAN+rVV10 on this structure, and so is taken not to change HSE06's.", "The remaining notes are on the crystal's structure and ground state.", "Each spin is spread over several atoms or lies between them. The spin density's absolute value adds up to 0.92 μB per formula unit, and the moments within atomic spheres, without their signs, to 0.09. The state that counts as parallel spins has a net moment of 0.99 μB per formula unit."]}, "run_times": {"this_property": ["HSE06 single point with band energies (30 atoms, 4 k-points, bands at 4 k-points, spin-polarised): 2.4 min on 32 vCPUs (Intel Xeon)."]}}